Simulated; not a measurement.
{"formula": "Sc8Co2In", "space_group": "C2/m", "property": "plasma frequency and Fermi velocity", "method": {"name": "r²SCAN", "program": "The DFT code and BoltzTraP2 26.3.1", "known_error": "In our tests on 28 metals, its plasma frequencies missed the measured ones by 13% in the median and were mostly too high, most of all in the magnets Fe and FeSn, at 1.7 and 2.6 times the measured."}, "notes": ["BoltzTraP2 interpolated the bands from 977 irreducible k-points. The sums over the Fermi surface are at 300 K, without spin–orbit coupling. The plasma frequency is Drude's, unscreened. All electrons are taken to have one mean free path λ, which isn't calculated. Correlations that make electrons heavier are left out.", "These are the figures of the magnetic order that is given, and can change much with that order.", "The remaining notes are on the crystal's structure and ground state.", "r²SCAN puts the magnetic metals Cr, Fe and Co too low in energy beside many of their compounds, so one that has been made can seem unstable, most of all where that element is among its competing phases.", "r²SCAN can give a metal moments that are too large, or that the real one lacks, and can choose the wrong order."], "values": {"plasma_frequency_eV": 1.56, "rms_fermi_velocity_1e5_m_per_s": 1.67, "resistivity_times_mean_free_path_1e-16_ohm_m2": 37.0, "lowest_plasma_frequency_eV": 1.02, "highest_plasma_frequency_eV": 2.02, "resistivity_times_mean_free_path_along_best_axis_1e-16_ohm_m2": 23.1, "resistivity_times_mean_free_path_along_worst_axis_1e-16_ohm_m2": 82.3}, "structure": {"cell": {"a": 8.223, "b": 12.329, "c": 4.794, "beta": 102.94}, "sites": [["Sc", "4g", 0, 0.2523, 0], ["Sc", "4i", 0.3855, 0, 0.199], ["Sc", "8j", 0.1956, 0.1327, 0.5742], ["Co", "4h", 0, 0.3122, 0.5], ["In", "2a", 0, 0, 0]], "relaxed_in": "r²SCAN", "starting_structure": "a calculated one from the Alexandria database"}, "ground_state": {"method": "r²SCAN", "program": "dft", "energy_above_hull_meV_per_atom": 84, "magnetic_order": "antiferromagnetic"}, "notes_on_the_results": {"notes": ["The plasma frequency is 2.02 eV at 8° from c, 1.49 at 8° from the normal to the bc plane and 1.02 along b, with a root mean square of 1.56. On their own k-mesh, these sums have 0.72 states per eV and atom at the Fermi level.", "The resistivity times λ is 23.1 × 10⁻¹⁶ Ω m² at 6° from c, 38.9 at 6° from the normal to the bc plane and 82.3 along b, with a harmonic mean of 37.0."]}, "run_times": {"this_property": ["r²SCAN single point with band energies, 9 runs (22 atoms, 192 k-points, spin-polarised): from 2.4 min (bands at 62 k-points) to 6.5 min (bands at 320 k-points) on 16 vCPUs (Intel Xeon), summing to 42 min.", "BoltzTraP2, band interpolation and Boltzmann transport, 4 runs (22 atoms, 28 bands): from 5 s (62 irreducible k-points) to 14 s (977 irreducible k-points) on 4 vCPUs, summing to 30 s.", "Together these used 11 vCPU-hours."]}}